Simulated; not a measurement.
{"formula": "SrSn4Se6", "space_group": "P1", "property": "band gap", "method": {"name": "HSE06, without phonons or spin–orbit coupling, but for the values that name the coupling", "program": "dft", "known_error": "In our tests on 150 semiconductors to which it gave 1 to 4 eV, HSE06 missed the measured gap by 0.3 eV on average, and was up to about 1 eV too narrow in ionic ones."}, "notes": ["The change that spin–orbit coupling makes to the gap is from HSE06 made self-consistent with it.", "Coordinates of k are in the reciprocal axes of the conventional cell."], "structure": {"cell": {"a": 6.179, "b": 6.301, "c": 9.284, "alpha": 73.21, "beta": 72.16, "gamma": 77.13}, "sites": [["Sr", "1a", 0, 0, 0], ["Sn", "1a", 0.3205, 0.7308, 0.3379], ["Sn", "1a", 0.4129, 0.2918, 0.6965], ["Sn", "1a", 0.8145, 0.6858, 0.7614], ["Sn", "1a", 0.9607, 0.3445, 0.3139], ["Se", "1a", 0.046, 0.496, 0.9907], ["Se", "1a", 0.2864, 0.7515, 0.6184], ["Se", "1a", 0.4747, 0.9706, 0.0785], ["Se", "1a", 0.5002, 0.3148, 0.3724], ["Se", "1a", 0.8498, 0.2819, 0.6992], ["Se", "1a", 0.8911, 0.7723, 0.3525]], "relaxed_in": "r²SCAN+rVV10", "starting_structure": "a calculated one from the Alexandria database"}, "values": {"band_gap_eV": 1.38, "gap_type": "indirect", "valence_top_at": "zone-boundary point k = (0.5, 0.5, 0)", "conduction_bottom_at": "zone-boundary point k = (0, 0.5, 0.5)", "least_direct_gap_eV": 1.6, "least_direct_gap_at": "zone-boundary point k = (0.5, 0.5, 0)", "band_gap_with_spin_orbit_eV": 1.35, "least_direct_gap_with_spin_orbit_eV": 1.56}, "ground_state": {"method": "r²SCAN+rVV10", "program": "dft", "energy_above_hull_meV_per_atom": 90, "band_gap_eV": 1.06, "band_gap_with_spin_orbit_eV": 1.04, "magnetic_order": "none"}, "run_times": {"this_property": ["HSE06 single point with band energies (11 atoms, 60 k-points, bands at 10 k-points): 38 s on 32 vCPUs (AMD EPYC).", "HSE06 single point with band energies (11 atoms, 18 k-points, bands at 2 k-points): 23 s on 16 vCPUs (AMD EPYC).", "HSE06+SOC single point with band energies (11 atoms, 18 k-points, bands at 2 k-points): 92 s on 32 vCPUs (AMD EPYC).", "Together these used 75 vCPU-minutes."]}}